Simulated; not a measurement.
{"formula": "Ba6As3O2", "space_group": "I4/mmm", "property": "electric field gradients and quadrupole couplings", "method": {"name": "r²SCAN+rVV10", "program": "dft", "known_error": "In our tests on 74 crystals, 83 quadrupole couplings of various elements lay typically 10% from the measured ones, and within 25% four times in five, though small ones can be far off."}, "notes": ["The gradients are for atoms at rest. Vzz is the tensor's principal value of largest size. A coupling is the size of eQVzz/h, for the isotope's tabulated quadrupole moment Q (Stone, IAEA, INDC(NDS)-0833, 2021). A site's number counts its element's sites in the structure's order."], "caution": "Some of these results are doubtful; see the notes after them.", "structure": {"cell": {"a": 5.171, "c": 26.309}, "sites": [["Ba", "4e", 0, 0, 0.3008], ["Ba", "8g", 0, 0.5, 0.0835], ["As", "2a", 0, 0, 0], ["As", "4e", 0, 0, 0.1718], ["O", "4e", 0, 0, 0.3956]], "relaxed_in": "r²SCAN+rVV10", "starting_structure": "a calculated one from the Alexandria database"}, "values": {"sites": {"Ba1": {"Vzz_1e21_V_per_m2": -18.2, "asymmetry": 0.0, "isotope": "137Ba", "quadrupole_coupling_size_MHz": 104, "highest_NQR_line_MHz": 52.0}, "Ba2": {"Vzz_1e21_V_per_m2": -13.3, "asymmetry": 0.38, "isotope": "137Ba", "quadrupole_coupling_size_MHz": 75.6, "highest_NQR_line_MHz": 38.7}, "As1": {"Vzz_1e21_V_per_m2": 5.03, "asymmetry": 0.0, "Vzz_axis": "along c", "isotope": "75As", "quadrupole_coupling_size_MHz": 37.8, "highest_NQR_line_MHz": 18.9}, "As2": {"Vzz_1e21_V_per_m2": -0.48, "asymmetry": 0.0, "Vzz_axis": "along c (towards a neighbouring Ba)", "isotope": "75As", "quadrupole_coupling_size_MHz": 3.59, "highest_NQR_line_MHz": 1.8}, "O": {"Vzz_1e21_V_per_m2": 0.32, "asymmetry": 0.0, "isotope": "17O", "quadrupole_coupling_size_MHz": 0.197, "highest_NQR_line_MHz": 0.059}}}, "ground_state": {"method": "r²SCAN+rVV10", "program": "dft", "energy_above_hull_meV_per_atom": 59, "magnetic_order": "none"}, "notes_on_the_results": {"notes": ["At As2, a coarser mesh of k-points changes the gradient by 7%.", "By Löwdin's projections, As1's p orbital along the axis of Vzz holds 1.23 electrons, and the two across it 1.36 each on average; As2's p orbital along the axis of Vzz holds 1.30 electrons, and the two across it 1.32 each on average. These counts move charge from anions to cations, so they compare only between sites with like neighbours, and to about 0.03 electron. In our tests an imbalance of under 0.2 electron followed the gradient poorly.", "At Ba1, Ba2 and O, a coarser mesh of k-points may change the gradient by up to a quarter, or by 0.04 × 10²¹ V/m² where it is small."]}, "run_times": {"this_property": ["r²SCAN+rVV10 single point with electric field gradients (11 atoms, 576 k-points): 15 s on 16 vCPUs (AMD EPYC).", "r²SCAN+rVV10 single point with electric field gradients (11 atoms, 256 k-points): 36 s on 4 vCPUs (AMD EPYC).", "r²SCAN+rVV10 single point (11 atoms, 256 k-points): 46 s on 4 vCPUs (AMD EPYC).", "Together these used 9.5 vCPU-minutes."]}}